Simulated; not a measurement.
{"formula": "AgAuS", "space_group": "P2_1/m", "property": "Seebeck coefficient against doping and temperature", "of": {"carriers": "holes"}, "method": {"name": "Boltzmann equation at a constant relaxation time, on r²SCAN's bands with spin–orbit coupling and without rVV10", "program": "The DFT code and BoltzTraP2 26.3.1", "known_error": "In our tests on 18 doped crystals with gaps under 1 eV in r²SCAN, it missed 76 measured coefficients by 24 μV/K in the median, and nine in ten by under 100."}, "notes": ["BoltzTraP2 interpolated the bands from 369 k-points that symmetry leaves distinct, and misses further points near the edges by about 1 meV.", "The undoped values hang on the gap, and the coefficient above all on the assumption that electrons and holes have the same relaxation time. At 300 K they hold only for a perfect crystal, since a real one's defects can outnumber so few carriers.", "Each mass is that of one parabolic band with as many holes and the same conductivity or Seebeck coefficient. Those are of the holes alone, and count the undoped crystal's own among them.", "The values without an axis are for grains of all orientations side by side. In so low a symmetry the axes are the conductivity's principal ones, which are found anew at each doping and temperature.", "While one sign of carrier conducts, the coefficient depends on how the relaxation time changes with energy, and not on its length. The second set of values has scattering in proportion to the density of states, which in doped crystals missed measurements by more, nearly always falling short, and sometimes had the wrong sign.", "Doping only moves the Fermi level in the static crystal's bands, which is crude at 10²¹ per cm³. Phonon drag and polarons are left out, and whether the crystal can be so doped or so heated isn't calculated.", "The remaining notes are on the crystal's structure and ground state.", "r²SCAN+rVV10 puts Cu's and Ag's filled d levels too high, so such a compound's gap is typically 0.6 to 1.1 eV too narrow, and can close.", "With spin–orbit coupling a gap in r²SCAN+rVV10 is usually too narrow, so it needn't be nearer the real one than the gap without."], "caution": "Some of these results are doubtful; see the notes after them.", "structure": {"cell": {"a": 4.086, "b": 5.931, "c": 5.744, "beta": 70.55}, "sites": [["Ag", "2a", 0, 0, 0], ["Au", "2c", 0, 0, 0.5], ["S", "2e", 0.3313, 0.25, 0.1965]], "relaxed_in": "r²SCAN+rVV10", "starting_structure": "a calculated one, made by putting other elements into a structure from the Materials Project or the Crystallography Open Database and relaxing it with the learned potential PET-OMat"}, "values": {"net_doping_per_cm3": [1e+18, 1e+19, 1e+20, 1e+21], "seebeck_coefficient_microvolt_per_K": {"300 K": [410, 227, 97, 31], "600 K": [236, 336, 170, 64], "900 K": [-57, 248, 226, 97]}, "seebeck_coefficient_with_scattering_by_density_of_states_microvolt_per_K": {"300 K": [320, 139, 40, -1], "600 K": [-168, 220, 91, 8], "900 K": [-229, -98, 124, 22]}, "seebeck_coefficient_by_axis_microvolt_per_K": {"best conducting": {"300 K": [390, 204, 74, 35], "600 K": [236, 304, 140, 71], "900 K": [-65, 222, 193, 106]}, "second": {"300 K": [446, 324, 138, 24], "600 K": [152, 399, 213, 51], "900 K": [-109, 239, 261, 78]}, "third": {"300 K": [515, 259, 112, 34], "600 K": [418, 367, 188, 72], "900 K": [185, 355, 244, 108]}}, "conductivity_over_relaxation_time_1e18_per_ohm_m_s": {"300 K": [0.1, 0.94, 7.1, 42], "600 K": [0.12, 0.73, 6.3, 41], "900 K": [0.65, 0.8, 5.5, 39]}, "conductivity_over_relaxation_time_by_axis_1e18_per_ohm_m_s": {"best conducting": {"300 K": [0.23, 2.1, 12, 56], "600 K": [0.22, 1.3, 9.9, 54], "900 K": [1.0, 1.2, 8.0, 51]}, "second": {"300 K": [0.035, 0.37, 5.6, 46], "600 K": [0.099, 0.52, 5.7, 44], "900 K": [0.73, 0.79, 5.7, 42]}, "third": {"300 K": [0.034, 0.35, 3.4, 25], "600 K": [0.046, 0.34, 3.2, 24], "900 K": [0.2, 0.37, 3.0, 24]}}, "undoped_seebeck_coefficient_microvolt_per_K": {"300 K": -223, "600 K": -134, "900 K": -100}, "undoped_seebeck_coefficient_with_scattering_by_density_of_states_microvolt_per_K": {"300 K": -541, "600 K": -314, "900 K": -229}, "undoped_seebeck_coefficient_by_axis_microvolt_per_K": {"best conducting": {"300 K": -128, "600 K": -117, "900 K": -105}, "second": {"300 K": -541, "600 K": -232, "900 K": -149}, "third": {"300 K": 163, "600 K": 153, "900 K": 135}}, "undoped_conductivity_over_relaxation_time_1e18_per_ohm_m_s": {"300 K": 0.0012, "600 K": 0.12, "900 K": 0.68}, "undoped_conductivity_over_relaxation_time_by_axis_1e18_per_ohm_m_s": {"best conducting": {"300 K": 0.0023, "600 K": 0.2, "900 K": 1.1}, "second": {"300 K": 0.001, "600 K": 0.12, "900 K": 0.79}, "third": {"300 K": 0.00025, "600 K": 0.029, "900 K": 0.19}}, "undoped_carriers_of_each_sign_per_cm3": {"300 K": 3800000000000000.0, "600 K": 4.6e+17, "900 K": 3.2e+18}, "fermi_level_below_the_valence_band_top_eV": {"300 K": [-0.06, 0.01, 0.11, 0.36], "600 K": [-0.18, -0.06, 0.08, 0.35], "900 K": [-0.24, -0.16, 0.03, 0.32]}, "conductivity_mass_in_electron_masses": {"300 K": [0.28, 0.3, 0.4, 0.67], "600 K": [0.38, 0.39, 0.45, 0.69], "900 K": [0.47, 0.47, 0.51, 0.72]}, "seebeck_mass_in_electron_masses": {"300 K": [0.52, 0.56, 0.75, 1.0], "600 K": [0.7, 0.71, 0.8, 1.1], "900 K": [0.82, 0.82, 0.87, 1.2]}, "highest_power_factor_over_relaxation_time_1e10_W_per_m_K2_s": {"300 K": 6.7, "600 K": 19, "900 K": 36}, "doping_at_that_power_factor_per_cm3": {"300 K": 8e+19, "600 K": 2e+20, "900 K": 1e+21}, "seebeck_coefficient_at_that_power_factor_microvolt_per_K": {"300 K": 109, "600 K": 131, "900 K": 97}, "with_a_coefficient_of_at_least_100_microvolt_per_K": {"highest_power_factor_over_relaxation_time_1e10_W_per_m_K2_s": {"900 K": 36}, "doping_at_that_power_factor_per_cm3": {"900 K": 9e+20}, "seebeck_coefficient_at_that_power_factor_microvolt_per_K": {"900 K": 101}}, "gap_of_these_bands_eV": 0.36}, "ground_state": {"method": "r²SCAN+rVV10", "program": "dft", "energy_above_hull_meV_per_atom": 69, "magnetic_order": "none"}, "notes_on_the_results": {"notes": ["The undoped crystal's own electrons and holes change the coefficient by 10 μV/K or more up to 10¹⁸ per cm³ at 600 K and up to 10¹⁹ at 900 K, and the second set's often at heavier doping and lower temperature too. Those values, of which some even have their sign reversed, hang on the gap, and on giving electrons and holes the same relaxation time. r²SCAN usually makes a gap too narrow. HSE06 gives these bands a gap of 0.75 eV.", "The bands have a gap of 0.36 eV, against a gap of 0.48 eV without spin–orbit coupling.", "Within 0.3 eV of their top, the valence bands have maxima at Γ (one valley) and at the zone-boundary point k = (0.5, 0, 0) (one valley, 0.06 eV lower). Here k is in the reciprocal axes of the conventional cell. Valleys with a barrier of under 15 meV between them count as one.", "The highest power factor is sought among the dopings of 10¹⁷ to 10²¹ per cm³ that give the coefficient the carriers' own sign, and leave the Fermi level within 0.5 eV of the gap. At 900 K it is still rising at one of those limits. At 900 K its coefficient is under 100 μV/K in size, so the carriers' own conduction of heat would leave a poor thermoelectric.", "The remaining notes are on the crystal's structure and ground state.", "The crystal's relaxation moved far from the starting structure.", "The crystal's strongest bonds, judged by their lengths, formed layers before its relaxation, and now form a three-dimensional network.", "The crystal lies 69 meV per atom above another structure of this formula, one from our own calculations in space group Cc."]}, "run_times": {"this_property": ["r²SCAN single point, 2 runs (6 atoms): 7 s (72 k-points) and 12 s (280 k-points) on 4 vCPUs (AMD EPYC).", "r²SCAN single point with band energies (6 atoms, 162 k-points, bands at 273 k-points): 11 s on 16 vCPUs (AMD EPYC).", "r²SCAN single point with band energies (6 atoms, 162 k-points, bands at 5 k-points): 9 s on 4 vCPUs (AMD EPYC).", "r²SCAN+SOC single point with band energies, 4 runs (6 atoms, 144 k-points): from 17 s (bands at 108 k-points) to 27 s (bands at 87 k-points) on 16 vCPUs (Intel Xeon), summing to 85 s.", "BoltzTraP2, band interpolation and Boltzmann transport (6 atoms, 4 bands, 369 irreducible k-points): 30 s on 4 vCPUs (Intel Xeon).", "BoltzTraP2, band interpolation and search for valleys (6 atoms, 4 bands, 369 irreducible k-points): 20 s on 4 vCPUs (Intel Xeon).", "Together these used 31 vCPU-minutes."]}}